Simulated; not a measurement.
{"material": "amorphous Al₇₃Si₂₇ oxide", "family": "silicate glasses and oxynitrides", "design": {"base": "Al", "second": "Si", "second_percent": 27, "third": null, "third_percent": 0, "fourth": null, "fourth_percent": 0, "nitrogen": 0}, "nominal_atomic_percent": {"Al": 27.7, "O": 62.05, "Si": 10.25}, "method": "One cell of this glass, which learned potentials quenched from the melt and DFT then relaxed. One cell's values scatter about the glass's. Springs kept the hot anions from pairing. So fast a quench leaves more disorder than a real glass has, and the composition may really crystallise or unmix. VASP then calculated the cells in r²SCAN+rVV10 at one k-point, without spin. A cell counts as relaxed if no force is over 0.15 eV/Å. A learned potential proposes how the ions follow a strain or a field, and directions in which it slides are pinned. That can leave one cell's modulus a fifth too high. The moduli are Voigt's averages, an upper bound. Neighbours are counted within 1.32 times the cation's usual distance to its three nearest anions, and their means are over the cations. The mean bond length averages each kind of bond's median. The formation energy is from the elements' crystals and molecules, whose runs had their own cutoff and k-meshes, with no correction. The electrons' responses are plain r²SCAN's. The spectrum is of independent electrons on a finer mesh, with the empty bands raised by HSE06's shift. Tauc's line is fitted where α is 30,000 to 200,000 per cm, and no gap is given where it ends well below the cells' lowest transitions. The index is at 633 nm, from ε∞ in a finite field, with that spectrum's dispersion.", "check_against_measurements": {"summary": "Against measurements on dense films and bulk glasses of oxides and oxynitrides, this method's mean error, and its root-mean-square error in a change, were: density 1% low and 5% (45 cases); Young's modulus 18% low and 21% (29 cases); index 1% high and 3% (34 cases); dielectric constant κ 3% low and 37% (76 cases); Tauc gap 13% low and 23% (31 cases, and 1 with no value). Over amorphous materials of all sorts, they were 1% high and 2% for 50 bond lengths, and 1% high and 13% for 53 coordination numbers. No formation energy or thermal conductivity was compared.", "properties": {"density": {"bar": "met", "least_change_taken_as_resolved": "12%"}, "Young's modulus": {"bar": "missed, with an error in a change of 21% (23% among films), against a bar of 11% and 64% for predicting no change", "least_change_taken_as_resolved": "26%"}, "refractive index": {"bar": "missed, with an error in a change of 4.1% among films, against a bar of 3.5% and 19% for predicting no change", "least_change_taken_as_resolved": "7%"}, "dielectric constant κ": {"bar": "missed, with an error in a change of 37% (45% among films), against a bar of 15% and 90% for predicting no change", "least_change_taken_as_resolved": "57%"}, "Tauc gap": {"bar": "missed, with an error in a change of 23%, against a bar of 9% and 39% for predicting no change", "least_change_taken_as_resolved": "26%"}, "mean bond length": {"bar": "missed, with an error in a change of 2.7% among films, against a bar of 2% and 22% for predicting no change", "least_change_taken_as_resolved": "4%"}, "mean coordination number": {"bar": "missed, with an error in a change of 13% (15% among films), against a bar of 10% and 69% for predicting no change", "least_change_taken_as_resolved": "17%"}}}, "atoms_in_the_cell": {"Al": 28, "O": 62, "Si": 10}, "density_g_per_cm3": 2.909, "youngs_modulus_gpa": 119.985, "mean_coordination": 4.421, "mean_bond_length_angstrom": 1.775, "formation_energy_ev_per_atom": -3.106, "static_dielectric_constant": 7.2, "refractive_index": 1.622, "tauc_gap_ev": 5.775, "bulk_modulus_gpa": 76.614, "shear_modulus_gpa": 48.421, "electronic_dielectric_constant": 2.595, "hse06_gap_between_levels_at_gamma_ev": 5.454, "failures": [], "structure_from_the_learned_potential": {"cubic_cell_side_angstrom": 10.524, "positions_angstrom": {"Al": [[2.65, 2.783, 9.816], [5.532, 8.094, 4.811], [4.175, 9.945, 3.197], [7.909, 8.182, 7.064], [9.864, 2.724, 8.92], [1.12, 0.423, 9.079], [3.374, 9.135, 8.552], [9.541, 5.999, 6.158], [4.564, 0.443, 0.333], [0.21, 3.186, 3.075], [9.178, 2.019, 0.891], [4.226, 4.34, 8.183], [6.819, 0.767, 7.513], [6.751, 0.109, 2.85], [7.8, 3.231, 3.616], [0.667, 8.531, 7.2], [4.526, 5.296, 10.445], [8.03, 4.283, 0.922], [4.721, 4.802, 5.573], [9.208, 2.021, 5.927], [2.151, 7.999, 4.761], [7.387, 3.955, 7.003], [1.11, 0.29, 2.099], [7.998, 7.594, 3.791], [8.927, 7.05, 0.394], [6.085, 1.904, 5.202], [3.626, 1.355, 7.165], [8.991, 9.97, 9.241]], "O": [[7.922, 9.145, 2.882], [7.34, 8.187, 5.408], [10.329, 7.002, 9.921], [3.178, 4.856, 6.666], [5.683, 1.006, 9.614], [3.035, 4.465, 10.069], [9.293, 6.489, 4.445], [2.684, 0.158, 8.124], [4.53, 6.158, 8.777], [1.026, 0.478, 3.834], [4.61, 5.224, 3.902], [9.283, 7.096, 2.161], [0.455, 5.024, 6.204], [1.861, 7.144, 6.297], [6.999, 2.468, 8.218], [1.108, 7.351, 3.574], [3.826, 9.346, 10.265], [9.661, 7.684, 6.92], [1.519, 5.725, 8.494], [1.882, 3.09, 3.827], [9.429, 3.584, 10.339], [7.76, 9.827, 7.994], [1.864, 8.188, 8.576], [5.395, 3.907, 9.668], [5.595, 4.35, 7.073], [6.926, 4.593, 2.63], [8.877, 3.278, 2.172], [4.972, 5.95, 1.398], [2.193, 7.395, 0.374], [7.049, 3.477, 5.279], [10.431, 9.547, 2.009], [1.385, 10.101, 0.088], [6.826, 7.369, 8.139], [9.176, 3.07, 7.349], [4.416, 2.921, 5.09], [2.539, 1.348, 5.739], [0.28, 4.935, 2.75], [5.726, 9.815, 4.146], [0.008, 0.973, 6.304], [3.758, 8.455, 4.284], [1.416, 9.391, 5.792], [9.481, 2.829, 4.406], [8.111, 5.492, 6.85], [2.66, 9.582, 2.114], [5.26, 0.964, 6.65], [8.619, 8.907, 0.176], [7.768, 5.835, 0.246], [7.186, 2.729, 0.45], [1.069, 2.202, 9.114], [9.358, 1.088, 9.747], [6.325, 7.058, 3.425], [0.338, 1.856, 1.704], [5.136, 6.7, 6.063], [5.333, 10.341, 1.764], [3.67, 1.067, 3.444], [4.621, 8.591, 7.584], [3.535, 2.703, 8.224], [6.73, 1.736, 3.535], [3.284, 1.589, 0.358], [8.238, 0.586, 1.609], [10.503, 9.784, 8.33], [7.658, 1.124, 5.996]], "Si": [[3.109, 2.244, 4.336], [10.417, 6.396, 3.165], [2.461, 8.989, 0.631], [1.163, 0.441, 5.379], [1.33, 6.93, 9.559], [5.682, 5.647, 2.804], [5.335, 7.121, 7.665], [1.763, 5.614, 6.874], [6.279, 2.541, 9.683], [8.916, 9.632, 1.677]]}}, "structure_relaxed_by_dft": {"cubic_cell_side_angstrom": 10.501, "positions_angstrom": {"Al": [[2.635, 2.782, 9.807], [5.521, 8.09, 4.82], [4.172, 9.92, 3.192], [7.898, 8.15, 7.064], [9.842, 2.727, 8.901], [1.124, 0.419, 9.057], [3.373, 9.109, 8.516], [9.52, 5.974, 6.139], [4.564, 0.425, 0.324], [0.199, 3.18, 3.053], [9.147, 2.013, 0.886], [4.213, 4.333, 8.168], [6.799, 0.763, 7.516], [6.74, 0.112, 2.846], [7.784, 3.232, 3.608], [0.669, 8.506, 7.186], [4.504, 5.303, 10.426], [8.011, 4.278, 0.926], [4.721, 4.785, 5.563], [9.188, 2.022, 5.918], [2.143, 7.99, 4.752], [7.371, 3.953, 6.996], [1.113, 0.29, 2.082], [7.974, 7.583, 3.798], [8.894, 7.039, 0.375], [6.074, 1.892, 5.195], [3.611, 1.359, 7.149], [8.973, 9.949, 9.223]], "O": [[7.904, 9.127, 2.89], [7.325, 8.177, 5.412], [10.302, 6.988, 9.888], [3.176, 4.836, 6.646], [5.681, 0.995, 9.578], [3.018, 4.462, 10.057], [9.264, 6.466, 4.429], [2.676, 0.156, 8.102], [4.504, 6.151, 8.757], [1.032, 0.463, 3.817], [4.596, 5.196, 3.891], [9.256, 7.088, 2.142], [0.453, 4.992, 6.157], [1.854, 7.118, 6.274], [6.99, 2.474, 8.206], [1.1, 7.346, 3.564], [3.823, 9.313, 10.231], [9.645, 7.659, 6.899], [1.499, 5.693, 8.46], [1.871, 3.086, 3.804], [9.394, 3.586, 10.315], [7.744, 9.799, 7.977], [1.872, 8.157, 8.552], [5.38, 3.91, 9.659], [5.586, 4.343, 7.069], [6.918, 4.592, 2.621], [8.864, 3.269, 2.169], [4.963, 5.974, 1.394], [2.193, 7.358, 0.375], [7.033, 3.483, 5.267], [10.414, 9.524, 2.002], [1.388, 10.08, 0.094], [6.813, 7.353, 8.151], [9.161, 3.077, 7.331], [4.411, 2.91, 5.088], [2.528, 1.353, 5.723], [0.278, 4.928, 2.721], [5.718, 9.811, 4.153], [10.497, 0.959, 6.289], [3.755, 8.438, 4.281], [1.429, 9.371, 5.791], [9.463, 2.824, 4.396], [8.093, 5.495, 6.859], [2.667, 9.558, 2.11], [5.245, 0.965, 6.648], [8.592, 8.886, 0.172], [7.73, 5.825, 0.243], [7.168, 2.716, 0.463], [1.064, 2.197, 9.097], [9.327, 1.093, 9.725], [6.306, 7.047, 3.435], [0.337, 1.853, 1.694], [5.136, 6.677, 6.045], [5.33, 10.303, 1.756], [3.673, 1.07, 3.428], [4.625, 8.581, 7.543], [3.521, 2.701, 8.215], [6.724, 1.739, 3.527], [3.286, 1.576, 0.35], [8.218, 0.581, 1.607], [10.485, 9.755, 8.322], [7.638, 1.132, 5.996]], "Si": [[3.101, 2.245, 4.32], [10.389, 6.386, 3.149], [2.459, 8.956, 0.628], [1.158, 0.438, 5.365], [1.33, 6.897, 9.532], [5.666, 5.644, 2.799], [5.329, 7.102, 7.649], [1.756, 5.585, 6.841], [6.263, 2.543, 9.668], [8.897, 9.6, 1.678]]}}, "run_times": ["melt and quench on the learned potential PET-MAD-S 1.6 (with VASP's single points, to correct its pressure), 6 runs (100 to 103 atoms): 4,038 to 7,303 s each on 4 vCPUs (AMD EPYC, Intel Xeon).", "r²SCAN+rVV10 relaxation in VASP, 6 runs (100 to 103 atoms): 165 to 391 s each on 16 vCPUs (AMD EPYC, Intel Xeon).", "r²SCAN response to a field in VASP, 4 runs (100 to 103 atoms): 762 to 1,053 s each on 16 vCPUs (AMD EPYC).", "r²SCAN response to a field in VASP (again, by damped steps, as the Born charges had missed their sum rule) (100 atoms): 676 s on 16 vCPUs (Intel Xeon).", "r²SCAN+rVV10 force constants in VASP, 4 runs (100 to 103 atoms): 346 to 678 s each on 16 vCPUs (AMD EPYC, Intel Xeon).", "r²SCAN+rVV10 elastic constants in VASP, 6 runs (100 to 103 atoms): 517 to 899 s each on 16 vCPUs (AMD EPYC, Intel Xeon).", "HSE06 levels in VASP, 4 runs (100 to 103 atoms): 101 to 207 s each on 16 vCPUs (AMD EPYC, Intel Xeon).", "r²SCAN optical spectrum in VASP, 4 runs (100 to 103 atoms): 263 to 502 s each on 16 vCPUs (AMD EPYC, Intel Xeon)."]}